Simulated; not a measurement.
{"material": "amorphous Sb₃₇Ga₁₇Te₄₀Se₆", "nominal_atomic_percent": {"Ga": 17.0, "Sb": 37.0, "Se": 6.0, "Te": 40.0}, "how_its_cells_were_made": "A learned potential (a NEP) cooled 6 melts of about 100 atoms (starting temperature 1200 K) at 0.7 K/ps, under 0.3 GPa, and another, PET-MAD, annealed them. VASP, in r²SCAN+rVV10 without spin, then relaxed each glass's atoms and volume at 0 K. The melts were cooled under a load, which was chosen to bring six trial glasses near their measured densities. So fast a quench leaves more disorder than a real glass has, and the composition may really crystallise or unmix.", "cell": "Number 4 of 6. One cell's values scatter about the glass's.", "atoms_in_the_cell": {"Ga": 17, "Sb": 37, "Se": 6, "Te": 40}, "structure": {"method": "A learned potential's quench, last relaxed in r²SCAN+rVV10 by our DFT code.", "cubic_cell_side_angstrom": 14.871, "positions_angstrom": {"Ga": [[14.34, 1.22, 3.21], [13.25, 4.13, 10.69], [2.48, 7.33, 3.14], [0.28, 0.46, 11.3], [3.13, 13.76, 8.85], [4.02, 5.76, 6.67], [4.49, 7.13, 10.04], [7.25, 4.34, 8.34], [3.52, 0.06, 12.61], [12.7, 7.19, 13.4], [2.94, 11.14, 3.11], [10.18, 4.82, 13.5], [13.22, 2.78, 6.36], [0.3, 9.63, 1.22], [6.2, 5.75, 3.24], [6.87, 5.02, 11.52], [8.44, 6.18, 5.55]], "Sb": [[8.57, 0.4, 7.84], [13.66, 12.84, 8.9], [5.25, 1.5, 11.18], [8.65, 2.81, 1.7], [8.92, 12.6, 8.88], [7.13, 14.1, 12.83], [11.41, 10.92, 8.82], [7.08, 9.93, 3.28], [0.72, 7.01, 10.33], [12.21, 6.24, 7.52], [5.65, 14.73, 8.84], [13.73, 7.29, 5.28], [3.08, 3.02, 3.38], [8.82, 10.0, 12.44], [1.35, 9.44, 11.75], [9.24, 8.61, 0.06], [3.08, 3.05, 10.05], [5.67, 13.29, 5.89], [10.83, 12.96, 14.76], [12.13, 11.08, 6.05], [3.05, 4.3, 0.72], [6.48, 9.48, 0.46], [11.15, 7.81, 11.36], [14.82, 9.97, 5.86], [11.12, 10.47, 1.36], [13.08, 2.01, 14.13], [11.2, 11.62, 12.28], [10.33, 2.09, 4.0], [13.5, 13.85, 6.01], [5.05, 0.72, 1.48], [13.55, 14.04, 14.79], [6.15, 12.43, 10.48], [13.13, 8.29, 9.35], [1.56, 13.16, 4.31], [11.29, 8.77, 4.52], [12.24, 4.3, 4.32], [5.3, 10.25, 8.54]], "Se": [[4.58, 13.82, 14.47], [0.18, 1.39, 5.53], [3.01, 9.19, 4.53], [8.82, 4.08, 6.58], [3.07, 7.39, 8.14], [11.67, 5.83, 0.18]], "Te": [[13.46, 9.62, 14.0], [14.17, 3.65, 2.38], [0.33, 7.12, 1.75], [11.79, 0.78, 7.53], [3.51, 0.21, 5.33], [7.79, 5.85, 13.75], [3.35, 11.79, 7.09], [4.8, 3.43, 7.66], [2.11, 5.29, 4.89], [5.93, 7.14, 5.52], [5.34, 2.94, 14.65], [12.72, 1.6, 11.3], [8.05, 0.04, 5.17], [4.47, 6.67, 1.43], [9.32, 11.58, 3.36], [14.46, 4.25, 8.32], [2.52, 10.78, 0.58], [1.3, 14.7, 1.96], [0.74, 10.65, 9.11], [14.63, 5.5, 12.56], [1.17, 0.6, 8.83], [7.87, 11.85, 14.46], [7.1, 6.8, 9.46], [8.76, 6.29, 2.93], [4.19, 9.03, 11.81], [7.43, 10.83, 6.89], [14.11, 11.08, 3.23], [7.83, 0.1, 1.61], [5.41, 12.25, 3.18], [5.86, 3.24, 3.9], [10.1, 2.23, 14.11], [3.24, 12.62, 11.25], [11.95, 0.06, 2.92], [9.72, 13.98, 11.4], [14.7, 13.02, 12.42], [9.84, 8.04, 6.82], [4.19, 5.12, 11.76], [10.73, 5.09, 10.83], [8.04, 2.93, 10.41], [1.62, 1.88, 13.04]]}}, "density": {"method": "The volume that VASP's r²SCAN+rVV10 gave after the learned potential's quench.", "known_error": "It was about 4% under the measured density in 32 chalcogenide glasses and films.", "g_per_cm3": 5.69}, "thermal_conductivity": {"method": "Calculated by the harmonic theory of Allen and Feldman, in r²SCAN+rVV10 without spin, by our plane-wave PAW DFT code. That relaxed the cell's atoms again at its volume, to 0.003 eV/Å, and found its force constants by perturbation theory, at 420 eV and Γ. They were interpolated to 4×4×4 wavevectors. The long-ranged forces of the Born charges are left out in this cell, where the filled and empty levels at that k-point, which may be a defect's, lie within 0.5 eV, and the levels there are smeared by 0.05 eV. A mode's diffusivity sums its couplings to the others by the heat flux, and we gave that sum's delta function a Gaussian's standard deviation of 0.32 meV, which is four spacings of the lower half of the modes. The modes have Bose–Einstein statistics, and the structure is frozen at every temperature. Anharmonicity, the long free paths of sound waves, any electrons' heat and a film's interfaces are left out.", "known_error": "It usually reads low, and it failed its check on changes. For about 35 chalcogenide glasses and films at room temperature, it gave a median of about 0.75 of the measured value, and 0.6 to 1.15 for eight in ten. Most bulk selenides read about 0.7, as did Ge₂Sb₂Te₅, the best-measured film, while one laboratory's films and two Te-rich glasses mostly read high. It followed the changes among bulk Ge–Ga–Se glasses, but among like tellurides it did worse than assuming none. Other temperatures are unchecked, and many such glasses soften or crystallise below 600 K.", "at_300_k_w_per_m_k": 0.135, "along_x_y_and_z_at_300_k_w_per_m_k": [0.143, 0.138, 0.124], "by_temperature_w_per_m_k": {"100 K": 0.126, "150 K": 0.132, "200 K": 0.134, "250 K": 0.134, "300 K": 0.135, "400 K": 0.136, "500 K": 0.136, "600 K": 0.136}}, "run_times": ["r²SCAN+rVV10 relaxation, perturbation theory and Allen–Feldman sums in our DFT code (100 atoms): 3,881 s on 16 vCPUs (AMD EPYC)."]}